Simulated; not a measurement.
{"formula": "Mg2Rh5Ge", "space_group": "Pbam", "property": "plasma frequency and Fermi velocity", "method": {"name": "r²SCAN", "program": "The DFT code and BoltzTraP2 26.3.1", "known_error": "In our tests on 28 metals, its plasma frequencies missed the measured ones by 13% in the median and were mostly too high, most of all in the magnets Fe and FeSn, at 1.7 and 2.6 times the measured."}, "notes": ["BoltzTraP2 interpolated the bands from 2772 irreducible k-points. The sums over the Fermi surface are at 300 K, without spin–orbit coupling. The plasma frequency is Drude's, unscreened. All electrons are taken to have one mean free path λ, which isn't calculated. Correlations that make electrons heavier are left out."], "structure": {"cell": {"a": 5.297, "b": 10.227, "c": 4.168}, "sites": [["Mg", "4g", 0.1497, 0.1354, 0], ["Rh", "2b", 0, 0, 0.5], ["Rh", "4g", 0.1631, 0.3901, 0], ["Rh", "4h", 0.1178, 0.7376, 0.5], ["Ge", "2d", 0, 0.5, 0.5]], "relaxed_in": "r²SCAN", "starting_structure": "a calculated one from the Alexandria database"}, "values": {"plasma_frequency_eV": 2.75, "rms_fermi_velocity_1e5_m_per_s": 2.41, "resistivity_times_mean_free_path_1e-16_ohm_m2": 17.2, "lowest_plasma_frequency_eV": 2.68, "highest_plasma_frequency_eV": 2.82, "resistivity_times_mean_free_path_along_best_axis_1e-16_ohm_m2": 16.3, "resistivity_times_mean_free_path_along_worst_axis_1e-16_ohm_m2": 18.1}, "ground_state": {"method": "r²SCAN", "program": "dft", "energy_above_hull_meV_per_atom": 72, "magnetic_order": "none"}, "notes_on_the_results": {"notes": ["The plasma frequency is 2.82 eV along c, 2.74 along a and 2.68 along b, with a root mean square of 2.75. On their own k-mesh, these sums have 0.70 states per eV and atom at the Fermi level.", "The resistivity times λ is 16.3 × 10⁻¹⁶ Ω m² along c, 17.4 along b and 18.1 along a, with a harmonic mean of 17.2."]}, "run_times": {"this_property": ["r²SCAN single point with band energies, 13 runs (16 atoms, 210 k-points): from 16 s (bands at 72 k-points) to 55 s (bands at 320 k-points) on 16 vCPUs, summing to 8.8 min.", "BoltzTraP2, band interpolation and Boltzmann transport, 5 runs (16 atoms): from 3 s (11 bands, 72 irreducible k-points) to 44 s (12 bands, 2,772 irreducible k-points) on 4 vCPUs (AMD EPYC), summing to 60 s.", "Together these used 2.4 vCPU-hours."]}}